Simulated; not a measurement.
{"formula": "ScPt2In", "space_group": "Fm-3m", "property": "surface energy and work function", "of": {"face": "(1 1 0)", "termination": "ScPt2In, with ScPt2In at 2.31 Å beneath it as cut"}, "method": {"name": "r²SCAN on a slab", "program": "dft", "known_error": "In our r²SCAN tests, work functions were 0.2 eV too low on average and up to 0.7 (37 faces of 16 crystals), and five elements' mean surface energies within 21% of measurement; compounds' are untested."}, "notes": ["The surface stress is rough: in our test on one face of a metal, it went from 0.8 to 1.9 N/m with the mesh and the thickness.", "The cut breaks 13.2 Pt–In (2.84 Å), 13.2 Pt–Pt (3.27 Å), 13.2 Sc–In (3.27 Å) and 13.2 Sc–Pt (2.84 Å) bonds per nm², for the two new faces together.", "The slab is bare and stoichiometric. A learned potential (PET-OMat) chose its cut and starting positions, from which r²SCAN relaxed it. A reconstruction may have been missed, and no other thickness was tried.", "The values leave out spin–orbit coupling.", "The remaining notes are on the crystal's structure and ground state.", "A real form can lie above another if it is made at high pressure or temperature. DFT can also misrank two forms, as r²SCAN puts rutile above anatase, and hcp Co above bcc."], "structure": {"cell": {"a": 6.547}, "sites": [["Sc", "4a", 0, 0, 0], ["Pt", "8c", 0.25, 0.25, 0.25], ["In", "4b", 0.5, 0.5, 0.5]], "relaxed_in": "r²SCAN", "starting_structure": "a calculated one from the Materials Project", "slab": {"atoms": 28, "thickness_A": 16.2, "surface_cell": {"a": 4.63, "b": 6.55, "gamma": 90.0}}}, "values": {"surface_energy_J_per_m2": 1.15, "work_function_eV": 4.16, "tensile_surface_stress_averaged_over_directions_N_per_m": 2.8, "outer_atoms_move_out_from_slab_middle_A": {"Sc": -0.06, "Pt": -0.17, "In": 0.21}}, "ground_state": {"method": "r²SCAN", "program": "dft", "energy_above_hull_meV_per_atom": 12, "magnetic_order": "none"}, "notes_on_the_results": {"notes": ["The remaining notes are on the crystal's structure and ground state.", "The crystal lies 12 meV per atom above another structure of this formula, one from our own calculations in space group Pmma."]}, "run_times": {"this_property": ["The learned potential PET-OMat, first guess at the structure, which DFT may not use (4 atoms): 10 s on 4 vCPUs (AMD EPYC).", "The learned potential PET-OMat, screening and relaxations of candidate slabs, 3 runs (at most 112 atoms): from 27 s (1 face) to 1.7 min (8 faces) on 16 vCPUs (AMD EPYC), summing to 2.8 min.", "r²SCAN relaxation in a fixed cell (28 atoms, 48 k-points, cell with vacuum, 4 steps): 2.0 min on 4 vCPUs (Intel Xeon 6975P-C).", "r²SCAN relaxation in a fixed cell, 3 runs (64 k-points, cell with vacuum): from 14 s (16 atoms, 4 steps) to 18 s (20 atoms, 5 steps) on 16 vCPUs, summing to 48 s.", "r²SCAN relaxation in a fixed cell (32 atoms, 40 k-points, cell with vacuum, 8 steps): 5 s on one H100 GPU.", "r²SCAN single point, 7 runs: from 57 s (4 atoms, 2,592 k-points) to 4.5 min (32 atoms, 84 k-points, cell with vacuum) on 4 vCPUs, summing to 14 min.", "r²SCAN single point, 2 runs (20 atoms, 144 k-points, cell with vacuum): 14 to 21 s each on 16 vCPUs (AMD EPYC).", "Together these used 2.2 vCPU-hours and 5 s of an H100.", "These runs were for 5 cuts of its faces together."]}}